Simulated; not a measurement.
{"formula": "C10H28Cl2N2O2S2", "space_group": "P-1", "property": "effective masses", "method": {"name": "r²SCAN+rVV10 without spin–orbit coupling or phonons, as the bare bands' conductivity masses, averaged over each edge's carriers at 300 K", "program": "The DFT code and BoltzTraP2 26.3.1"}, "notes": ["A carrier's mass is the harmonic mean over directions.", "The distance to the next band is the least at one k-point, among the states within 0.1 eV of the edge.", "Coordinates of k are in the reciprocal axes of the conventional cell.", "The remaining notes are on the crystal's structure and ground state.", "In a crystal of molecules, the gap in r²SCAN+rVV10 was typically 35 to 45% narrower than by G₀W₀ in our tests."], "caution": "Some of these results are doubtful; see the notes after them.", "values": {"electron_mass_mₑ": 2.0, "electron_masses_by_direction_mₑ": {"at 13° from the normal to the ac plane": 1.2, "at 14° from a": 1.9, "at 4° from the normal to the ab plane": 5.2}, "electron_density_of_states_mass_mₑ": 3.0, "effective_density_of_conduction_states_at_300_K_per_cm3": 1.3e+20, "conduction_bottom_at": "near k = (0.28, −0.17, 0.19)", "distance_to_the_next_conduction_band_eV": 0.44, "hole_mass_mₑ": 5.0, "hole_masses_by_direction_mₑ": {"at 9° from b": 2.0, "at 13° from the normal to the bc plane": 14, "at 3° from the normal to the ab plane": 38}, "hole_density_of_states_mass_mₑ": 6.1, "effective_density_of_valence_states_at_300_K_per_cm3": 3.8e+20, "valence_top_at": "zone-boundary point k = (0, 0, 0.5)", "distance_to_the_next_valence_band_eV": 0.34}, "structure": {"cell": {"a": 5.778, "b": 7.952, "c": 9.388, "alpha": 90.21, "beta": 78.66, "gamma": 75.34}, "sites": [["C", "2i", 0.0743, 0.3189, 0.4511], ["C", "2i", 0.1103, 0.5519, 0.6165], ["C", "2i", 0.1182, 0.7222, -0.0006], ["C", "2i", 0.2516, 0.4039, 0.5045], ["C", "2i", 0.4197, 0.7337, 0.1822], ["H", "2i", 0.0144, 0.5001, 0.7121], ["H", "2i", -0.032, 0.7938, 0.0849], ["H", "2i", 0.0213, 0.7381, 0.4573], ["H", "2i", 0.0741, 0.7494, 0.8931], ["H", "2i", 0.0869, 0.1012, 0.3266], ["H", "2i", 0.1667, 0.5827, 0.0158], ["H", "2i", 0.234, 0.6183, 0.6532], ["H", "2i", 0.2923, 0.2143, 0.2481], ["H", "2i", 0.2518, 0.7949, 0.2603], ["H", "2i", 0.3476, 0.0899, 0.3868], ["H", "2i", 0.3552, 0.4547, 0.4116], ["H", "2i", 0.3825, 0.3064, 0.5505], ["H", "2i", 0.4278, 0.2221, 0.7931], ["H", "2i", 0.455, 0.592, 0.1784], ["O", "2i", 0.4093, 0.3092, 0.1005], ["N", "2i", 0.2098, 0.1703, 0.3456], ["S", "2i", 0.3759, 0.8058, 1.0063], ["Cl", "2i", 0.2202, 0.993, 0.6748]], "relaxed_in": "r²SCAN+rVV10", "starting_structure": "a measured one from the Crystallography Open Database"}, "ground_state": {"method": "r²SCAN+rVV10", "program": "dft", "energy_above_hull_meV_per_atom": 99, "magnetic_order": "none"}, "notes_on_the_results": {"notes": ["The remaining notes are on the crystal's structure and ground state.", "Its volume ends 7% smaller than in the measured structure from which it began. The calculation leaves out thermal and zero-point expansion."], "on_the_method": {"known_error": "We have no test on crystals of molecules or on bands as narrow as its holes', whose masses depend strongly on the functional, and whose real carriers often hop as small polarons."}}, "run_times": {"this_property": ["r²SCAN+rVV10 single point with band energies, 6 runs (46 atoms, 24 k-points): from 7 s (bands at 1 k-point) to 21 s (bands at 320 k-points) on 16 vCPUs (AMD EPYC), summing to 1.7 min.", "BoltzTraP2, band interpolation and Boltzmann transport (46 atoms, 4 bands, 593 irreducible k-points): 6 s on 4 vCPUs (Intel Xeon).", "Together these used 28 vCPU-minutes."]}}